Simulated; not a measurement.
{"formula": "TiTa6Nb5", "space_group": "Immm", "property": "Bader charges", "method": {"name": "r²SCAN, with Bader's analysis of the density", "program": "our DFT code", "known_error": "In our tests on over 100 crystals, our DFT code's and VASP's mean charges of an element differed by 0.01 e in the median, and by about 0.3 e at most, in perchlorates, where our DFT code's match a calculation with all the electrons."}, "notes": ["Sites are numbered by element in the order of the structure's list, and are given only where an element's atoms differ by 0.05 e or more.", "A Bader charge is not an oxidation state: in a salt it's usually smaller, and in an alloy it also counts how the atoms share the space.", "Our own script averages the atoms' charges, and gives any maximum of the density on a bond between two like atoms of a non-metal or metalloid to those atoms.", "Electrons between the atoms, as in an electride, count as an atom's unless the density has a maximum there.", "The values leave out spin–orbit coupling."], "structure": {"cell": {"a": 4.668, "b": 9.336, "c": 9.885}, "sites": [["Ti", "2a", 0, 0, 0], ["Ta", "4h", 0, 0.2568, 0.5], ["Ta", "8l", 0, 0.2512, 0.1662], ["Nb", "2d", 0.5, 0, 0.5], ["Nb", "4i", 0, 0, 0.3311], ["Nb", "4j", 0.5, 0, 0.1687]], "relaxed_in": "r²SCAN", "starting_structure": "a calculated one from the Alexandria database"}, "values": {"mean_charges_e": {"Ti": 1.04, "Ta": -0.2, "Nb": 0.04}, "charges_of_unlike_sites_e": {"Ta1": -0.24, "Ta2": -0.19, "Nb1": 0.08, "Nb2": 0.07, "Nb3": -0.01}, "mean_basin_volumes_Å3": {"Ti": 11.4, "Ta": 19.2, "Nb": 17.7}}, "ground_state": {"method": "r²SCAN", "program": "our DFT code", "energy_above_hull_meV_per_atom": 21, "magnetic_order": "none"}, "run_times": {"this_property": ["Our DFT code, r²SCAN single point with Bader charges (12 atoms, 432 k-points): 21 s on 16 vCPUs (AMD EPYC)."]}}